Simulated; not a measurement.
{"formula": "Ba6Se3SCl2", "space_group": "C2/m", "property": "orbital make-up of the electronic states", "method": {"name": "r²SCAN+rVV10, with Löwdin's projections of the states", "program": "our DFT code", "known_error": "In our tests on 61 crystals, our DFT code and VASP agreed within 0.05 eV on a centre and 1 point on a share nine times in ten, but another choice of orbitals often changes a share by 10 to 60% of itself, and typically moves a centre by 0.1 eV, or by 0.3 for an early metal's d and 0.7 for a metal's p."}, "notes": ["Our DFT code projects the states on free atoms' orbitals, made orthogonal by Löwdin's method, and our own script averages over energy, so counts and shares are approximate.", "A shell's centre is the mean energy of the middle 80% of its filled states, over all its element's atoms, and its marks are the means around their 10% and 90% points. Its count includes its share of the bonds, so a formally empty shell has one too.", "Energies are from the Fermi level, and states are counted down to −17 eV. A shell may have gaps between its marks, so its centre is a mean and needn't be a level. Weight in a distant band can pull a mark far out, and the centre too.", "Densities of states are of both spins, and are converged to about 5%, except beside narrow peaks and in dips. Those at the Fermi level are averaged over about 0.1 eV, so beside a steep edge they take in its tail.", "The rest of the states lies in shells that aren't named, such as most elements' outer s, or in no orbital, as between the atoms. Most metals' empty p shells aren't projected on, so their neighbours' counts and shares take in part of that weight.", "The empty d shell of Ba is projected on for the shares, and not for the counts.", "The d shell of Ba is wide enough to take in part of the neighbours' states, so its weight at the Fermi level can be too high.", "These states are calculated without spin–orbit coupling, which would split Ba 5p and Se 4p."], "structure": {"cell": {"a": 7.943, "b": 13.771, "c": 7.85, "beta": 109.67}, "sites": [["Ba", "4i", 0.2598, 0, 0.7514], ["Ba", "8j", 0.2457, 0.3378, 0.7506], ["Se", "2a", 0, 0, 0], ["Se", "4g", 0, 0.3309, 0], ["S", "2d", 0, 0.5, 0.5], ["Cl", "4h", 0, 0.1662, 0.5]], "relaxed_in": "r²SCAN+rVV10", "starting_structure": "a calculated one from the Alexandria database"}, "values": {"filled_shells": {"Ba 5p": {"electrons_per_atom": 6.0, "centre_eV": -14.82, "lower_mark_eV": -15.4, "upper_mark_eV": -14.0}, "Se 4p": {"electrons_per_atom": 5.4, "centre_eV": -3.83, "lower_mark_eV": -4.4, "upper_mark_eV": -3.5}, "S 3p": {"electrons_per_atom": 5.4, "centre_eV": -3.97, "lower_mark_eV": -4.5, "upper_mark_eV": -3.5}, "Cl 3p": {"electrons_per_atom": 5.8, "centre_eV": -6.75, "lower_mark_eV": -6.9, "upper_mark_eV": -6.7}}, "states_at_the_fermi_level_per_eV_per_atom": 0.33, "mean_states_per_eV_per_atom_in_ranges_from_the_fermi_level": {"−1.5 to 0 eV": 0.11, "−0.3 to 0 eV": 0.29, "0 to 0.3 eV": 0.39, "0 to 1.5 eV": 0.59}, "shares_at_the_fermi_level_percent": {"Ba 5d": 91, "Se 4p": 2, "Cl 3p": 1, "S 3p": 1, "the rest": 5}, "states_at_the_fermi_level_per_eV_per_atom_of_its_element": {"Ba 5d": 0.59, "Se 4p": 0.032, "S 3p": 0.034, "Cl 3p": 0.024}}, "ground_state": {"method": "r²SCAN+rVV10", "program": "our DFT code", "energy_above_hull_meV_per_atom": 9, "magnetic_order": "none"}, "notes_on_the_results": {"notes": ["Within 1.5 eV of the Fermi level the density of states, per eV and atom and averaged over about 0.1 eV, is highest (0.87) at the upper end of that range. Unaveraged, it is under 0.002, as in a gap or a very light band, from about −3.35 to −0.85 eV."]}, "run_times": {"this_property": ["Our DFT code, r²SCAN+rVV10 single point with density of states, 2 runs (12 atoms, 180 k-points, 900-point k-mesh for the density of states): 63 to 72 s each on 16 vCPUs (Intel Xeon).", "Of these, the runs added for the analysis of the shells (methods run: r²SCAN+rVV10) used 19 vCPU-minutes.", "Of these, the runs added for the analysis of the Fermi level (methods run: r²SCAN+rVV10) used 17 vCPU-minutes.", "A calculation may also rest on runs that weren't added for it."]}}